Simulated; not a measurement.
{"formula": "C13H11CdCl2NO5", "space_group": "P2_1", "property": "band gap", "method": {"name": "HSE06, without phonons or spin–orbit coupling, but for the values that name the coupling", "program": "dft", "known_error": "In our tests on crystals other than halides to which it gave 4 to 6 eV, HSE06 missed 14 measured band gaps by 0.4 eV on average, nearly always too narrow, and 28 edges of absorption by as much, either way."}, "notes": ["HSE06's band edges were sought on its k-mesh, at points where the ground state's bands lie at or near their edges, and where its own levels pointed to a narrower gap. So a place that symmetry doesn't fix is usually taken from those bands, and is only rough.", "Coordinates of k are in the reciprocal axes of the conventional cell."], "values": {"band_gap_eV": 4.07, "gap_type": "indirect, but nearly direct", "valence_top_at": "near k = (0.24, 0, 0.27)", "conduction_bottom_at": "zone-boundary point k = (0.5, 0, −0.5)", "least_direct_gap_eV": 4.09, "least_direct_gap_at": "zone-boundary point k = (0.5, 0, −0.5)", "band_gap_with_spin_orbit_eV": 4.07}, "structure": {"cell": {"a": 7.793, "b": 6.932, "c": 13.344, "beta": 103.75}, "sites": [["N", "2a", 0.0196, 0.0109, 0.3473], ["H", "2a", 0.0558, 0.29, 0.3005], ["H", "2a", 0.0222, 0.2329, 0.6082], ["H", "2a", 0.1354, 0.0152, 0.4036], ["H", "2a", 0.0897, 0.9139, 0.125], ["H", "2a", 0.2195, 0.4414, 0.1104], ["H", "2a", 0.2374, 0.7924, 0.8268], ["H", "2a", 0.3188, 0.2126, 0.7304], ["H", "2a", 0.3365, 0.0906, 0.8855], ["H", "2a", 0.3971, 0.3299, 0.2487], ["H", "2a", 0.3714, 0.5524, 0.2476], ["H", "2a", 0.3709, 0.5871, 0.9912], ["Cd", "2a", 0.4909, 0.6944, 0.4961], ["C", "2a", 0.0252, 0.0044, 0.9178], ["C", "2a", 0.0323, 0.6672, 0.7117], ["C", "2a", 0.0782, 0.3506, 0.6587], ["C", "2a", 0.1931, 0.6649, 0.7816], ["C", "2a", 0.196, 0.0008, -0.0031], ["C", "2a", 0.2079, 0.9512, 0.0998], ["C", "2a", 0.241, 0.3428, 0.7271], ["C", "2a", 0.3015, 0.5022, 0.7895], ["C", "2a", 0.3478, 0.0523, 0.9653], ["C", "2a", 0.3713, 0.9552, 0.17], ["C", "2a", 0.3851, 0.9392, 0.2842], ["C", "2a", 0.4756, 0.5024, 0.8628], ["C", "2a", 0.4891, 0.552, 0.9656], ["O", "2a", 0.0158, 0.0562, 0.8292], ["O", "2a", 0.1126, 0.4443, 0.0488], ["O", "2a", 0.3856, 0.4429, 0.2039], ["O", "2a", 0.3781, 0.7758, 0.3239], ["O", "2a", 0.403, 0.0984, 0.3313], ["Cl", "2a", 0.2487, 0.4369, 0.4672], ["Cl", "2a", 0.2951, 0.9455, 0.5621]], "relaxed_in": "r²SCAN+rVV10", "starting_structure": "a measured one from the Crystallography Open Database"}, "ground_state": {"method": "r²SCAN+rVV10", "program": "dft", "energy_above_hull_meV_per_atom": 168, "band_gap_eV": 3.24, "magnetic_order": "none"}, "notes_on_the_results": {"notes": ["At their nearest, the two edges' k-points lie 0.27 Å⁻¹ apart.", "Spin–orbit coupling doesn't change the gap in r²SCAN on this structure, and so is taken not to change HSE06's.", "The remaining notes are on the crystal's structure and ground state.", "Its volume ends 7% smaller than in the measured structure from which it began. The calculation leaves out thermal and zero-point expansion."]}, "run_times": {"this_property": ["HSE06 single point with band energies (66 atoms, 12 k-points, bands at 8 k-points): 62 s on 32 vCPUs (AMD EPYC).", "r²SCAN single point, 2 runs (66 atoms): 14 s (18 k-points) and 36 s (60 k-points) on 16 vCPUs (AMD EPYC).", "r²SCAN single point with band energies, 4 runs (66 atoms, 18 k-points): from 21 s (bands at 10 k-points) to 57 s (bands at 68 k-points) on 16 vCPUs (AMD EPYC), summing to 2.6 min.", "r²SCAN+SOC single point with band energies (66 atoms, 18 k-points, with a search for the band edges over many further k-points): 4.7 min on 16 vCPUs (AMD EPYC).", "Together these used 2.7 vCPU-hours.", "Of these, the runs added for a study of the band edges with spin–orbit coupling (methods run: r²SCAN, r²SCAN+SOC) used 2.1 vCPU-hours.", "A calculation may also rest on runs that weren't added for it."]}}